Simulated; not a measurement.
{"series": "Permittivity and gap: rock-salt MgO, as a (001) film clamped to the lattice of an electrode", "what_changes": "the electrode", "about": "These values are gathered from the members' own records, and the series may have further members that aren't given here. A pair of members is compared in the methods that have both. The methods disagree on it if two put it in opposite orders, each by more than any stated margin, and it's otherwise too close to tell if one is within that margin. Signs are counted likewise. A percentage is null where the mean size is within the margin. Agreement between methods doesn't show that they're right.", "quantities": [{"quantity": "1000 over the static permittivity normal to the film", "methods_and_checks": ["DFT in VASP at 0 K, in small ordered cells, from structures that the learned potential PET-MAD proposed. Each functional has its own relaxations. Of the checks against measurements that bear on such cells, r²SCAN+rVV10 passed 2 and missed 1, as the members' records say. Measured films of about Mg₁₃Be₃O₁₆ have a permittivity of 18 (Lee and others), nearly twice MgO's, which this method misses: r²SCAN+rVV10 gives about 9.6, against MgO's 9.5."], "members": [{"member": "NbN", "r²SCAN+rVV10": 148.1, "PBEsol": 133.4, "LDA": 145.7}, {"member": "TiN", "note": "Its own record lists a doubt.", "r²SCAN+rVV10": 114.3, "PBEsol": 97.5, "LDA": 109.0}, {"member": "VN", "r²SCAN+rVV10": 83.6, "PBEsol": 64.7, "LDA": 76.7}], "agreement": {"margin": 1.0, "all methods": {"on_each_member's_sign": {"agree": 3, "disagree": 0}, "on_each_pair's_order": {"agree": 3, "disagree": 0}}, "PBEsol against r²SCAN+rVV10": {"on_each_member's_sign": {"agree": 3, "disagree": 0}, "on_each_pair's_order": {"agree": 3, "disagree": 0}, "mean_difference": -16.8, "mean_absolute_difference_as_percent_of_the_mean_size": 14.6, "mean_absolute_difference_in_changes_between_members_as_percent_of_their_mean_size": 6.5}, "LDA against r²SCAN+rVV10": {"on_each_member's_sign": {"agree": 3, "disagree": 0}, "on_each_pair's_order": {"agree": 3, "disagree": 0}, "mean_difference": -4.87, "mean_absolute_difference_as_percent_of_the_mean_size": 4.2, "mean_absolute_difference_in_changes_between_members_as_percent_of_their_mean_size": 7.0}}}, {"quantity": "1000 over the mean static permittivity", "methods_and_checks": ["DFT in VASP at 0 K, in small ordered cells, from structures that the learned potential PET-MAD proposed. Each functional has its own relaxations. Of the checks against measurements that bear on such cells, r²SCAN+rVV10 passed 2 and missed 1, as the members' records say. Measured films of about Mg₁₃Be₃O₁₆ have a permittivity of 18 (Lee and others), nearly twice MgO's, which this method misses: r²SCAN+rVV10 gives about 9.6, against MgO's 9.5."], "members": [{"member": "NbN", "r²SCAN+rVV10": 62.6, "PBEsol": 68.3, "LDA": 67.4}, {"member": "TiN", "note": "Its own record lists a doubt.", "r²SCAN+rVV10": 101.5, "PBEsol": 99.7, "LDA": 104.9}, {"member": "VN", "r²SCAN+rVV10": 109.9, "PBEsol": 99.2, "LDA": 109.1}], "agreement": {"margin": 0.8, "all methods": {"on_each_member's_sign": {"agree": 3, "disagree": 0}, "on_each_pair's_order": {"agree": 2, "disagree": 0, "too_close_to_tell": 1}}, "PBEsol against r²SCAN+rVV10": {"on_each_member's_sign": {"agree": 3, "disagree": 0}, "on_each_pair's_order": {"agree": 2, "disagree": 0, "too_close_to_tell": 1}, "mean_difference": -2.27, "mean_absolute_difference_as_percent_of_the_mean_size": 6.6, "mean_absolute_difference_in_changes_between_members_as_percent_of_their_mean_size": 34.7}, "LDA against r²SCAN+rVV10": {"on_each_member's_sign": {"agree": 3, "disagree": 0}, "on_each_pair's_order": {"agree": 3, "disagree": 0}, "mean_difference": 2.47, "mean_absolute_difference_as_percent_of_the_mean_size": 3.3, "mean_absolute_difference_in_changes_between_members_as_percent_of_their_mean_size": 11.8}}}, {"quantity": "the permittivity between fields of ±1 MV/cm normal to the film", "methods_and_checks": ["DFT in VASP at 0 K, in small ordered cells, from structures that the learned potential PET-MAD proposed. Each functional has its own relaxations. For such cells it has no check against measurements."], "members": [{"member": "NbN", "r²SCAN+rVV10": 6.74, "PBEsol": 7.5, "LDA": 6.85}, {"member": "TiN", "note": "Its own record lists a doubt.", "r²SCAN+rVV10": 8.72, "PBEsol": 10.2, "LDA": 9.17}, {"member": "VN", "r²SCAN+rVV10": 12.0, "PBEsol": 15.4, "LDA": 13.1}], "agreement": {"margin": 0.4, "all methods": {"on_each_member's_sign": {"agree": 3, "disagree": 0}, "on_each_pair's_order": {"agree": 3, "disagree": 0}}, "PBEsol against r²SCAN+rVV10": {"on_each_member's_sign": {"agree": 3, "disagree": 0}, "on_each_pair's_order": {"agree": 3, "disagree": 0}, "mean_difference": 1.88, "mean_absolute_difference_as_percent_of_the_mean_size": 20.5, "mean_absolute_difference_in_changes_between_members_as_percent_of_their_mean_size": 50.2}, "LDA against r²SCAN+rVV10": {"on_each_member's_sign": {"agree": 3, "disagree": 0}, "on_each_pair's_order": {"agree": 3, "disagree": 0}, "mean_difference": 0.553, "mean_absolute_difference_as_percent_of_the_mean_size": 6.0, "mean_absolute_difference_in_changes_between_members_as_percent_of_their_mean_size": 18.8}}}, {"quantity": "the gap, in eV", "methods_and_checks": ["DFT in VASP at 0 K, in small ordered cells, from structures that the learned potential PET-MAD proposed. Each functional has its own relaxations, but for the hybrids and any G₀W₀, which are on the r²SCAN+rVV10 structures. Of the checks against measurements that bear on such cells, HSE06 passed 1 and missed none, as the members' records say."], "members": [{"member": "NbN", "r²SCAN+rVV10": 4.91, "PBEsol": 4.05, "LDA": 4.3, "HSE06": 5.78, "dielectric-dependent hybrid": 7.1, "G₀W₀": 6.8}, {"member": "TiN", "note": "Its own record lists a doubt.", "r²SCAN+rVV10": 5.61, "PBEsol": 4.66, "LDA": 5.0, "HSE06": 6.51, "dielectric-dependent hybrid": 7.94}, {"member": "VN", "r²SCAN+rVV10": 6.02, "PBEsol": 5.0, "LDA": 5.39, "HSE06": 6.93, "dielectric-dependent hybrid": 8.42}], "agreement": {"margin": 0.02, "all methods": {"on_each_member's_sign": {"agree": 3, "disagree": 0}, "on_each_pair's_order": {"agree": 3, "disagree": 0}}, "PBEsol against r²SCAN+rVV10": {"on_each_member's_sign": {"agree": 3, "disagree": 0}, "on_each_pair's_order": {"agree": 3, "disagree": 0}, "mean_difference": -0.943, "mean_absolute_difference_as_percent_of_the_mean_size": 17.1, "mean_absolute_difference_in_changes_between_members_as_percent_of_their_mean_size": 14.4}, "LDA against r²SCAN+rVV10": {"on_each_member's_sign": {"agree": 3, "disagree": 0}, "on_each_pair's_order": {"agree": 3, "disagree": 0}, "mean_difference": -0.617, "mean_absolute_difference_as_percent_of_the_mean_size": 11.2, "mean_absolute_difference_in_changes_between_members_as_percent_of_their_mean_size": 1.8}, "HSE06 against r²SCAN+rVV10": {"on_each_member's_sign": {"agree": 3, "disagree": 0}, "on_each_pair's_order": {"agree": 3, "disagree": 0}, "mean_difference": 0.893, "mean_absolute_difference_as_percent_of_the_mean_size": 16.2, "mean_absolute_difference_in_changes_between_members_as_percent_of_their_mean_size": 3.6}, "dielectric-dependent hybrid against r²SCAN+rVV10": {"on_each_member's_sign": {"agree": 3, "disagree": 0}, "on_each_pair's_order": {"agree": 3, "disagree": 0}, "mean_difference": 2.31, "mean_absolute_difference_as_percent_of_the_mean_size": 41.8, "mean_absolute_difference_in_changes_between_members_as_percent_of_their_mean_size": 18.9}}}]}